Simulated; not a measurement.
{"formula": "C15H9BrMnN3O3", "space_group": "P-1", "property": "magnetic ground state among collinear orders", "method": {"name": "r²SCAN+rVV10", "program": "dft", "known_error": "On insulators without a U in our tests, it told rightly whether a magnet has a net moment or is an antiferromagnet in 124 of 135, missed measured ordered moments by 0.4 μB on average, and gave an order to 9 of 22 that really have none. Its competing phases and elements may have used any of our builds. Put on one zero, their energies agreed within 0.13 meV per atom in nine of ten, but about one magnetic run in fifty ended in another state."}, "notes": ["In a crystal of molecules, the gap in r²SCAN+rVV10 was typically 35 to 45% narrower than by G₀W₀ in our tests."], "structure": {"cell": {"a": 6.659, "b": 10.506, "c": 11.646, "alpha": 92.96, "beta": 108.37, "gamma": 108.12}, "sites": [["Mn", "2i", 0.2666, 0.2614, 0.3056], ["C", "2i", 0.2364, 0.2545, 0.4518], ["C", "2i", 0.2551, 0.4282, 0.3152], ["C", "2i", 0.2143, 0.4794, 0.9074], ["C", "2i", 0.2265, 0.4372, 0.0194], ["C", "2i", 0.2276, 0.3996, 0.8112], ["C", "2i", 0.2518, 0.3114, 0.0337], ["C", "2i", 0.2515, 0.2741, 0.8236], ["C", "2i", 0.2616, 0.2316, 0.9355], ["C", "2i", 0.2772, 0.9815, 0.3637], ["C", "2i", 0.2734, 0.122, 0.0913], ["C", "2i", 0.2804, 0.0229, 0.1716], ["C", "2i", 0.2941, 0.8551, 0.3418], ["C", "2i", 0.2947, 0.8967, 0.1422], ["C", "2i", 0.3038, 0.8122, 0.2294], ["C", "2i", 0.4346, 0.6678, 0.6273], ["O", "2i", 0.2126, 0.2512, 0.5456], ["O", "2i", 0.2546, 0.5377, 0.3279], ["O", "2i", 0.2424, 0.6173, 0.58], ["N", "2i", 0.2627, 0.2401, 0.1302], ["N", "2i", 0.2721, 0.0657, 0.2811], ["N", "2i", 0.2752, 0.1126, 0.9755], ["H", "2i", 0.1948, 0.5768, 0.893], ["H", "2i", 0.2157, 0.499, 0.0929], ["H", "2i", 0.2139, 0.4357, 0.7246], ["H", "2i", 0.2662, 1.0171, 0.4497], ["H", "2i", 0.2554, 0.2107, 0.7488], ["H", "2i", 0.2573, 0.0265, 0.921], ["H", "2i", 0.2936, 0.79, 0.4109], ["H", "2i", 0.2967, 0.8661, 0.0522], ["H", "2i", 0.3148, 0.7134, 0.2101], ["Br", "2i", 0.1642, 0.8373, 0.7851]], "relaxed_in": "r²SCAN+rVV10", "starting_structure": "a measured one from the Crystallography Open Database"}, "values": {"magnetic_order": "none", "kind_of_order_is_decided_in_this_method": true, "net_moment_μB_per_formula_unit": 0.0}, "ground_state": {"method": "r²SCAN+rVV10", "program": "dft", "energy_above_hull_meV_per_atom": 251}, "notes_on_the_results": {"notes": ["Its volume ends 7% smaller than in the measured structure from which it began. The calculation leaves out thermal and zero-point expansion.", "No moments survive from a start with parallel spins."]}}